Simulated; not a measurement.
{"material": "amorphous SiO₂/largely crystalline HfO₂ with an oxide layer of 75% Dy and 25% Zr", "family": "dipole layers between amorphous silica and largely crystalline hafnia", "design": {"dopant": "Dy", "codopant": "Zr", "share": 25}, "added_cations_1e14_per_cm2": {"Dy": 5.44, "Zr": 1.81}, "method": "Learned potentials made this structure. NEP89 quenched the two films, and PET-MAD relaxed them, and then, with every mass set to 25 u, melted the middle of the stack at 5000 K, held it at 3200 K for 4.5 ps, cooled it to 1400 K in 9 ps and then to 100 K, and relaxed it. r²SCAN in our DFT code at 500 eV (PAW, Γ point, dipole correction) then relaxed it for up to 12 steps, towards 0.12 eV/Å. Atoms tagged 0 stayed where the potentials put them, and those tagged 2 moved as one body. The undoped stacks' and crystalline oxides' values were calculated beforehand in our DFT code, with the same PAW files. A threshold shift is the vacuum step of a blank, which is the same stack with a layer of HfO₂, less this stack's. The learned potential is poor for open 4f shells, so it melted Y in place of Dy, and only the DFT relaxation tells the two apart. There Dy is trivalent, with its 4f electrons held in the core, so their levels are left out of the gap.", "check_against_measurements": "This method missed its check: for six elements, differences between mean shifts were 0.32 V off, where 0.25 was allowed and predicting no change gives 0.44. That supports a large change's direction, and not its size. The other quantities are unchecked. Measured with Dy alone, in other stacks: about −0.25 V from a 1 nm cap, of which an unknown share reached the interface (Van Elshocht et al., Journal of Vacuum Science and Technology B 27, 209, 2009). No measured shift was compared for Zr.", "limits": "There is no silicon channel, gate metal or fixed charge, and the layer was put at the interface by hand. The potentials have no explicit long-range electrostatics. PET-MAD's energies favour large dipoles more than r²SCAN's do, so it probably exaggerates differences between layers. The slab's free faces can set its gap. The melt's height is fixed by an assumed volume for each oxide, which the added thickness mostly repeats.", "note": "This is one small glass. Its step scatters from glass to glass by 0.6 to 1.2 V, depending on the layer, so only the mean of many is a prediction. A state's shares are as our DFT code divides it among the atoms, and another division would give other shares.", "caution": "Some of these results are doubtful; see the notes after them.", "zero_of_the_shifts": "The blank only adds HfO₂ to HfO₂, which should shift nothing, yet its vacuum step lies 0.26 ± 0.05 V from that of the stack with no layer, for an unknown cause. So the zero of these shifts is unsure by about that much, and those from the blank were mostly more negative than the measured ones.", "threshold_shift_of_all_cells_V": {"mean": -0.361, "standard_error": 0.074, "cells": 127, "mean_from_the_stack_with_no_layer": -0.1}, "r2SCAN": {"vacuum_step_hafnia_less_silica_eV": -1.209, "slab_gap_eV": 4.261, "highest_filled_state_shares": {"O": 0.95, "Si": 0.01, "Hf": 0.02, "Dy": 0.02, "Zr": 0.0}, "lowest_empty_state_shares": {"O": 0.38, "Si": 0.0, "Hf": 0.6, "Dy": 0.0, "Zr": 0.02}, "threshold_shift_V": -0.362, "largest_force_left_eV_per_angstrom": 0.092, "dopants": {"Dy": {"effective_coordination_number": 5.6, "oxygen_bond_angstrom": 2.263, "share_of_its_oxygens_on_Si": 0.52, "share_of_its_oxygens_on_Hf": 0.48}, "Zr": {"effective_coordination_number": 5.0, "oxygen_bond_angstrom": 2.077, "share_of_its_oxygens_on_Si": 0.55, "share_of_its_oxygens_on_Hf": 0.45}}, "Si_O_Si_bridges": 39, "oxygens_on_one_Si": 18, "O_O_bonds": 0}, "structure_from_the_learned_potentials": {"cell_angstrom": [10.5, 10.5, 29.0], "elements": "O Si Si O O Si Si O O Si O O O O O O Si Si O O O O O Si O O O O O Si O O Si Si Si O O O O O Si O Si O O Si O Si O O O O O O Si Si Si O Si O Si O O O O O Si Si Si O O O O O O O Hf O O Hf Hf O Hf O Hf O O Hf O O O Hf O O Hf O Hf O O Hf O O O O Hf O O O Hf Hf O O O Hf O Hf O Hf O O O Hf O Hf O Hf O O O Hf O O Hf O O Hf O Hf O O O Hf O O O Dy O Zr O O O O Dy O Dy Dy Dy O O O Zr Dy O O O", "tags": "011101101001001000001100111100000101100011010011010001100011010011011000122121121211212112122221111211222212211222212111211221121211122122112122111111111111111111111", "positions_angstrom": [[3.617, 1.126, 7.521], [4.671, 3.764, 13.597], [6.857, 1.902, 11.145], [7.629, 0.932, 10.092], [2.63, 7.328, 5.695], [8.609, 7.042, 12.272], [3.909, 1.468, 11.607], [6.095, 4.151, 5.932], [7.269, 6.899, 13.198], [1.507, 3.139, 6.317], [9.418, 0.23, 6.148], [2.036, 8.411, 10.171], [2.141, 4.634, 6.078], [0.182, 6.115, 6.14], [6.203, 3.116, 10.304], [10.441, 2.784, 5.985], [6.279, 2.517, 6.122], [1.749, 6.162, 6.471], [7.219, 9.412, 7.0], [8.988, 1.961, 8.071], [9.171, 9.663, 19.339], [7.884, 2.477, 12.256], [2.459, 2.173, 5.421], [8.832, 9.543, 7.101], [5.701, 6.438, 11.04], [4.511, 8.68, 11.045], [0.36, 6.442, 10.779], [9.332, 1.879, 17.094], [9.32, 8.074, 6.705], [2.61, 7.685, 8.79], [4.846, 8.746, 6.461], [6.202, 2.205, 7.721], [6.778, 5.261, 6.922], [0.76, 6.094, 12.346], [9.443, 6.507, 7.076], [10.195, 0.96, 10.436], [10.088, 0.337, 14.824], [1.699, 2.822, 7.912], [9.465, 6.393, 8.708], [7.808, 2.2, 5.67], [5.827, 6.393, 12.649], [8.802, 8.498, 11.663], [3.26, 8.761, 6.238], [9.858, 3.981, 10.137], [5.09, 1.649, 5.405], [9.194, 1.832, 6.446], [3.158, 1.68, 10.119], [1.033, 0.177, 14.046], [9.324, 9.931, 8.6], [8.383, 5.918, 11.098], [3.969, 6.852, 9.104], [2.619, 8.9, 7.716], [6.53, 4.688, 8.422], [2.053, 6.965, 12.7], [8.955, 0.784, 15.878], [3.077, 2.262, 8.548], [6.088, 8.315, 7.368], [6.265, 6.781, 6.877], [9.629, 5.547, 10.098], [3.317, 0.191, 12.362], [3.602, 1.123, 5.89], [5.519, 1.152, 11.654], [8.343, 5.433, 6.577], [1.749, 6.509, 8.078], [9.159, 2.243, 19.721], [9.899, 6.551, 13.165], [5.746, 3.326, 8.799], [9.036, 0.93, 9.309], [5.081, 7.562, 10.066], [5.972, 8.356, 9.0], [3.092, 10.142, 5.388], [4.138, 3.494, 8.648], [0.866, 4.08, 17.963], [10.452, 7.727, 21.589], [0.0, 9.478, 23.544], [6.529, 0.826, 17.93], [1.366, 9.477, 22.069], [3.888, 2.362, 19.515], [1.023, 5.229, 15.643], [6.615, 2.47, 22.087], [10.456, 7.888, 19.368], [5.204, 0.725, 21.599], [7.663, 2.619, 18.443], [1.32, 0.522, 17.964], [9.207, 4.221, 23.179], [3.896, 9.388, 18.903], [8.059, 9.474, 23.609], [5.103, 7.568, 15.488], [6.215, 4.025, 17.908], [7.726, 4.22, 21.8], [1.531, 2.549, 16.074], [6.615, 5.971, 22.087], [2.802, 9.475, 23.603], [8.061, 5.974, 23.609], [1.366, 2.476, 22.066], [6.337, 9.463, 19.907], [4.954, 7.67, 19.496], [0.973, 4.502, 12.425], [3.497, 4.125, 17.73], [6.618, 9.472, 22.083], [1.09, 9.474, 20.059], [5.573, 9.425, 15.453], [5.245, 2.47, 23.56], [5.199, 4.22, 21.601], [1.365, 5.977, 22.069], [2.481, 7.727, 21.785], [2.097, 10.096, 15.187], [7.729, 7.722, 21.796], [9.205, 7.723, 23.179], [4.794, 4.273, 19.341], [6.114, 7.727, 17.807], [5.201, 7.716, 21.6], [8.06, 2.47, 23.612], [9.207, 0.724, 23.178], [5.246, 5.969, 23.56], [2.533, 9.576, 17.147], [10.449, 4.226, 21.587], [4.982, 0.68, 19.325], [8.701, 7.332, 18.282], [6.281, 5.954, 19.8], [0.002, 2.476, 23.544], [2.38, 2.437, 17.894], [3.838, 0.921, 17.306], [3.948, 4.224, 23.181], [5.244, 9.473, 23.55], [7.308, 5.811, 17.618], [0.686, 6.005, 19.832], [2.483, 0.724, 21.783], [6.395, 2.431, 19.979], [3.948, 7.723, 23.181], [1.001, 9.555, 12.794], [9.812, 3.342, 14.269], [10.304, 4.077, 19.598], [2.479, 4.229, 21.785], [0.001, 5.974, 23.545], [0.028, 0.677, 19.495], [10.454, 0.73, 21.587], [3.949, 0.723, 23.18], [3.68, 4.638, 14.455], [1.206, 2.447, 19.882], [7.732, 0.723, 21.792], [10.246, 3.842, 16.185], [2.802, 2.476, 23.596], [2.802, 5.977, 23.6], [8.618, 4.499, 18.695], [10.138, 2.737, 11.932], [3.422, 7.69, 16.509], [7.61, 9.164, 18.176], [8.375, 4.605, 16.198], [6.312, 6.093, 15.891], [3.724, 6.137, 19.267], [1.202, 1.608, 13.265], [0.046, 9.233, 10.815], [8.438, 9.914, 16.57], [5.579, 0.961, 15.82], [2.206, 5.954, 17.387], [7.625, 3.62, 14.298], [4.715, 7.302, 13.451], [3.763, 2.896, 12.498], [1.213, 8.068, 17.826], [3.009, 8.683, 12.281], [1.872, 3.56, 14.174], [5.836, 4.768, 12.989], [7.67, 1.549, 15.228], [5.53, 2.718, 14.467]]}, "structure_after_r2SCAN": {"cell_angstrom": [10.5, 10.5, 29.0], "elements": "O Si Si O O Si Si O O Si O O O O O O Si Si O O O O O Si O O O O O Si O O Si Si Si O O O O O Si O Si O O Si O Si O O O O O O Si Si Si O Si O Si O O O O O Si Si Si O O O O O O O Hf O O Hf Hf O Hf O Hf O O Hf O O O Hf O O Hf O Hf O O Hf O O O O Hf O O O Hf Hf O O O Hf O Hf O Hf O O O Hf O Hf O Hf O O O Hf O O Hf O O Hf O Hf O O O Hf O O O Dy O Zr O O O O Dy O Dy Dy Dy O O O Zr Dy O O O", "tags": "011101101001001000001100111100000101100011010011010001100011010011011000122121121211212112122221111211222212211222212111211221121211122122112122111111111111111111111", "positions_angstrom": [[3.617, 1.126, 7.521], [4.496, 3.631, 13.485], [6.732, 1.757, 11.055], [7.502, 0.835, 9.96], [2.63, 7.328, 5.695], [8.548, 6.885, 12.237], [3.773, 1.359, 11.553], [6.095, 4.151, 5.932], [7.223, 6.642, 13.146], [1.507, 3.139, 6.317], [9.418, 0.23, 6.148], [1.986, 8.363, 10.158], [2.141, 4.634, 6.078], [0.182, 6.115, 6.14], [6.166, 3.061, 10.297], [10.441, 2.784, 5.985], [6.279, 2.517, 6.122], [1.749, 6.162, 6.471], [7.219, 9.412, 7.0], [8.988, 1.961, 8.071], [8.658, 9.202, 18.836], [7.736, 2.257, 12.196], [2.459, 2.173, 5.421], [8.832, 9.543, 7.101], [5.748, 6.359, 10.944], [4.466, 8.595, 11.072], [0.346, 6.37, 10.775], [9.049, 1.144, 16.859], [9.32, 8.074, 6.705], [2.61, 7.685, 8.79], [4.846, 8.746, 6.461], [6.202, 2.205, 7.721], [6.778, 5.261, 6.922], [0.702, 6.019, 12.359], [9.443, 6.507, 7.076], [10.061, 0.882, 10.462], [9.803, -0.006, 14.496], [1.699, 2.822, 7.912], [9.465, 6.393, 8.708], [7.808, 2.2, 5.67], [5.796, 6.176, 12.546], [8.65, 8.321, 11.556], [3.26, 8.761, 6.238], [9.897, 3.902, 10.007], [5.09, 1.649, 5.405], [9.194, 1.832, 6.446], [3.066, 1.597, 10.07], [0.804, -0.022, 13.815], [9.324, 9.931, 8.6], [8.412, 5.717, 11.087], [3.969, 6.852, 9.104], [2.619, 8.9, 7.716], [6.53, 4.688, 8.422], [2.003, 6.87, 12.734], [8.594, 0.218, 15.542], [3.077, 2.262, 8.548], [6.088, 8.315, 7.368], [6.265, 6.781, 6.877], [9.649, 5.458, 10.051], [3.23, 0.118, 12.41], [3.602, 1.123, 5.89], [5.375, 1.032, 11.531], [8.343, 5.433, 6.577], [1.749, 6.509, 8.078], [8.682, 1.786, 19.3], [9.858, 6.526, 13.15], [5.746, 3.326, 8.799], [8.965, 0.913, 9.293], [5.095, 7.537, 10.063], [5.972, 8.356, 9.0], [3.092, 10.142, 5.388], [4.138, 3.494, 8.648], [0.42, 3.525, 17.691], [9.944, 7.224, 21.205], [-0.507, 8.975, 23.16], [6.176, 0.342, 17.519], [0.859, 8.973, 21.685], [3.41, 1.858, 19.24], [0.667, 4.716, 15.466], [6.108, 1.966, 21.704], [9.945, 7.432, 18.982], [4.696, 0.221, 21.215], [7.262, 2.188, 17.958], [0.98, 0.012, 17.646], [8.699, 3.717, 22.796], [3.428, 8.906, 18.568], [7.552, 8.971, 23.226], [4.765, 6.937, 15.378], [5.699, 3.549, 17.579], [7.219, 3.716, 21.417], [1.215, 2.039, 15.769], [6.108, 5.467, 21.703], [2.294, 8.971, 23.22], [7.553, 5.47, 23.225], [0.858, 1.972, 21.683], [5.863, 8.957, 19.487], [4.439, 7.19, 19.144], [0.854, 4.416, 12.424], [3.016, 3.647, 17.454], [6.111, 8.968, 21.699], [0.546, 8.995, 19.683], [5.181, 8.848, 15.456], [4.738, 1.966, 23.176], [4.692, 3.716, 21.217], [0.858, 5.473, 21.685], [1.974, 7.223, 21.401], [1.855, 9.75, 14.886], [7.222, 7.218, 21.412], [8.698, 7.219, 22.795], [4.331, 3.754, 19.029], [5.631, 7.12, 17.468], [4.693, 7.212, 21.217], [7.552, 1.966, 23.229], [8.7, 0.22, 22.794], [4.738, 5.465, 23.176], [2.166, 9.052, 16.845], [9.942, 3.722, 21.204], [4.611, 0.234, 18.943], [8.224, 6.857, 17.91], [5.792, 5.477, 19.461], [-0.505, 1.972, 23.161], [1.98, 1.914, 17.679], [3.519, 0.48, 17.025], [3.441, 3.72, 22.798], [4.737, 8.969, 23.166], [6.864, 5.305, 17.479], [0.239, 5.54, 19.392], [1.976, 0.221, 21.399], [5.928, 1.927, 19.553], [3.441, 7.219, 22.798], [0.847, 9.431, 12.511], [9.454, 3.131, 14.006], [9.783, 3.598, 19.261], [1.972, 3.725, 21.402], [-0.506, 5.47, 23.162], [-0.476, 0.195, 19.047], [9.947, 0.226, 21.204], [3.442, 0.219, 22.796], [3.556, 4.568, 14.351], [0.719, 1.916, 19.537], [7.225, 0.219, 21.409], [9.991, 3.156, 15.899], [2.295, 1.972, 23.212], [2.295, 5.474, 23.217], [8.012, 4.128, 18.72], [9.966, 2.669, 11.859], [3.023, 7.117, 16.333], [7.1, 8.679, 17.678], [8.004, 3.602, 16.344], [6.195, 5.515, 15.57], [3.24, 5.63, 19.037], [0.983, 1.452, 13.121], [-0.141, 9.061, 10.627], [8.041, 9.291, 16.059], [5.184, 0.453, 15.453], [1.686, 5.493, 17.279], [7.288, 3.286, 14.227], [4.648, 7.006, 13.328], [3.572, 2.811, 12.377], [0.73, 7.629, 17.468], [2.85, 8.606, 12.182], [1.768, 3.377, 14.08], [5.71, 4.532, 12.831], [7.324, 1.086, 14.975], [5.194, 2.463, 14.349]]}, "notes_on_the_results": {"known_limit": "Where our DFT code holds a lanthanide's 4f shell in the core, it uses pslibrary's PAW files with an added f projector. That projector was set by agreement with VASP, so a repeat in VASP isn't wholly independent. "}, "run_times": ["melt and quench of 2 cells with the learned potential PET-MAD, 64 runs (165 atoms): 3,005 to 5,240 s each on 4 vCPUs (AMD EPYC).", "r²SCAN relaxation in our DFT code, 128 runs (165 atoms): 149 to 958 s each on 16 vCPUs (AMD EPYC, Intel Xeon).", "HSE06 single point in our DFT code, 4 runs (165 atoms): 611 to 1,019 s each on 16 vCPUs (AMD EPYC, Intel Xeon)."]}